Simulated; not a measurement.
{"step": "Ru(acac)2* → Ru(CH3C(O)CHC(CH2)O)(acac)* + H*", "abbreviations": {"acac": "acetylacetonate, C5H7O2"}, "face": "RuAl(110)", "about": "Part of a network of reactions for the thermal atomic layer deposition of RuAl on itself. The slab was cut from the crystal at rev-vdW-DF2's lattice (a = 2.993 Å), and is 6.3 Å thick, with its lowest 50% of atoms held and Al and Ru outermost. In rev-vdW-DF2 its surface energy is 42% above that of the lowest face that was tried, (100), at chemical potentials midway between those of the film's equilibria with its two neighbouring solids. In rev-vdW-DF2's tests of this slab with Cl, CO and an adatom, a finer k-mesh than the energies' moved an energy of adsorption by up to 0.007 eV (0.4%), a wider cell (where the site was the same) by 0.01 eV (0.6%), and more held layers by 0.05 eV (2.7%), where the percentages are of those energies' mean size. The clean slab has no moment in rev-vdW-DF2, but r²SCAN+rVV10 has a magnetic state that is 1 meV an atom lower, which isn't used.", "method": "Plane-wave PAW DFT in our DFT code. rev-vdW-DF2 made the structures and vibrations, from starts that learned potentials proposed, and r²SCAN+rVV10, optB88-vdW and RPBE are single points on those structures. optB88-vdW is close kin to rev-vdW-DF2, so their agreement shows little, and RPBE has no dispersion, so it binds large fragments too weakly. A star marks what is adsorbed. Each fragment is alone in its cell on a clean face, where a film that grows is crowded and rough. Energies are electronic, with no zero-point energy unless they say so. The slab is Al56Ru56, with its lowest 56 atoms held, in a cell of 1.77 nm² by 25 Å, with a dipole correction. Its k-mesh is 2×2 shifted for structures and 3×3 shifted for energies, which are extrapolated from a Gaussian smearing of 0.2 eV. Each energy had a search for lower electronic states. rev-vdW-DF2's also tested for a magnet, and the other methods have spin only where it found one. Wavenumbers are with the slab held still, so by the reduced mass the stretch of a bond to one of its atoms is too low, by up to about half where that atom is much the lighter. Reactants and products are each at their lowest found, and apart, from runs that aren't among those timed here. Atoms count as bonded within 1.22 times the sum of their covalent radii plus 0.1 Å, and hollows of different stacking aren't told apart.", "search": "The learned potential PET-MAD began 18 scans and 40 guesses with the bonds half made, and refined the lowest, which it also tried at 24 other places. Another learned potential climbed from 32 copies of the lowest tops. DFT tried 4 of the lowest paths, and a lower one may exist. Moves between sites and conformers are taken to be faster than the step. One calculator jumped between all these structures, which is the likely cause of any warning on its trajectory's energy.", "known_errors": ["Against 15 barriers of small molecules on Ru, Rh, Ir and NiAl, derived from measurements (three are those of functionals that match molecular beams, one of them RPBE), the mean absolute error was 0.41 eV (46% of the mean size) in rev-vdW-DF2, 0.50 (55%) in r²SCAN+rVV10, 0.35 (39%) in optB88-vdW and 0.16 (18%) in RPBE. On average rev-vdW-DF2 put the 7 from the gas 0.56 eV (77%) too low, the 5 splittings on the surface 0.29 eV (31%) too low and the 3 recombinations 0.28 eV (22%) too high. In rev-vdW-DF2, 29 differences between them of over 0.2 eV (0.87 on average) were 58% off, and 86% had the right sign. So rev-vdW-DF2 missed our pass mark (0.2 eV and 25%, with differences under 50% off and 85% right in sign). RPBE met it. Trends between faces are barely tested. No measured case had a halogen, a precursor or a large ligand, or was on Mo or a silicide.", "In all 26 whole reactions that were checked against tabulated enthalpies (of metal halides, carbonyls and RuO₄), all four methods put the way from the gaseous precursor to the film too far uphill, by a mean 1.6 to 1.9 eV a molecule (47% to 57% of the mean size). Their spread doesn't show this error, and how it's shared among the steps is unknown.", "A random 162 steps were searched again on PET-MAD alone, about three times as hard and from another seed. In rev-vdW-DF2 its top was over 0.1 eV lower (about 14% of a typical barrier) in 24, and that much higher in 11. Only 10 of the lower ones were converged saddles that lead to the products, and those were at most 0.5 eV lower.", "As a test of the program alone, VASP made r²SCAN+rVV10 single points on the same structures for 1099 steps of smaller fragments without spin. Its barriers differed from our DFT code's by a mean 0.004 eV (0.6% of their mean size), and by at most 0.03."], "outcome": "The top is a saddle that was converged on DFT's forces, with a negative curvature along its mode. DFT relaxations from its two sides gave the structures before and after it. Those could stop at 0.05 eV/Å, so either may be a shelf and no true minimum.", "top_above_the_reactants_eV": {"rev-vdW-DF2": 0.66, "r²SCAN+rVV10": 0.66, "optB88-vdW": 0.58, "RPBE": 0.08, "range": "0.58 eV, 117% of their mean size (0.08 eV without RPBE)"}, "reaction_energy_eV": {"rev-vdW-DF2": -0.44, "r²SCAN+rVV10": -0.42, "optB88-vdW": -0.51, "RPBE": -1.0, "range": "0.58 eV, 98% of their mean size (0.09 eV without RPBE)", "signs": "agree"}, "rates": {"about": "By transition-state theory, at kT/h over the highest in free energy of the top and the two sides, with no tunnelling, diffusion or count of equivalent paths. Where two fragments meet, a constant is per site, and is to be multiplied by both coverages. The adsorbate's atoms vibrate harmonically on a rigid slab, with imaginary modes and those under 50 cm⁻¹ raised to that, which understates the entropy of what is loosely bound.", "°C": [200, 300, 400], "forward": {"rev-vdW-DF2_zero_point_change_to_the_top_eV": -0.12, "rev-vdW-DF2_prefactor_over_the_top_at_300_°C_per_s": "1.1e+15", "log10_rate_constant_per_s": {"rev-vdW-DF2": [9.2, 10.3, 11.1], "r²SCAN+rVV10": [9.2, 10.3, 11.1], "optB88-vdW": [10.1, 11.0, 11.7], "RPBE": [13.0, 13.1, 13.1], "range": [3.8, 2.8, 2.0], "range_without_RPBE": [0.9, 0.7, 0.6]}}, "backward": {"rev-vdW-DF2_zero_point_change_to_the_top_eV": -0.01, "rev-vdW-DF2_prefactor_over_the_top_at_300_°C_per_s": "2.0e+13", "log10_rate_constant_per_s": {"rev-vdW-DF2": [1.6, 3.7, 5.1], "r²SCAN+rVV10": [1.8, 3.8, 5.3], "optB88-vdW": [1.7, 3.8, 5.2], "RPBE": [-0.5, 1.6, 3.0], "range": [2.3, 2.2, 2.3], "range_without_RPBE": [0.2, 0.1, 0.2]}}}, "in_rev-vdW-DF2": {"apart": {"Ru(acac)2*": "Ru to 2 Al and 2 Ru; C to 1 Ru (×5); O to 1 Ru (×2); O to 1 Al; O to 1 Al and 1 Ru", "Ru(CH3C(O)CHC(CH2)O)(acac)*": "Ru to 2 Al and 2 Ru; C to 1 Ru (×3); C to 1 Al and 1 Ru; O to 1 Al (×3)", "H*": "H to 2 Ru"}, "along_the_path": {"before": {"eV_against_the_top_on_the_structures_mesh": -0.06, "parting_C25–H27_Å": 1.2, "bonded": "Ru to 2 Al and 1 Ru; C to 1 Ru (×3); O to 1 Al (×2); C to 1 Al and 1 Ru; H to 1 Ru"}, "top": {"eV_against_the_top_on_the_structures_mesh": 0.0, "parting_C25–H27_Å": 1.44, "bonded": "Ru to 2 Al and 1 Ru; C to 1 Ru (×3); O to 1 Al (×2); C to 1 Al and 1 Ru; H to 1 Ru"}, "after": {"eV_against_the_top_on_the_structures_mesh": -0.54, "parting_C25–H27_Å": 2.36, "bonded": "Ru to 2 Al and 1 Ru; C to 1 Al and 1 Ru; O to 1 Al (×2); C to 1 Ru (×2); C to 1 Al; H to 1 Al and 2 Ru"}}, "at_the_top": {"bonds_to_the_slab_Å": {"Ru1–Ru(s)": [2.33], "Ru1–Al(s)": [2.95, 3.05], "C20–Ru(s)": [2.21], "O21–Al(s)": [1.93], "C22–Ru(s)": [2.19], "C24–Ru(s)": [2.3], "C24–Al(s)": [2.47], "C25–Ru(s)": [2.28], "H27–Ru(s)": [1.7], "O29–Al(s)": [1.92]}, "own_bonds_Å": {"C2–C6": 1.5, "Ru1–O7": 2.01, "C6–O7": 1.29, "C6–C8": 1.4, "C8–C10": 1.41, "C10–C11": 1.5, "Ru1–O15": 2.0, "C10–O15": 1.29, "C16–C20": 1.51, "Ru1–O21": 2.05, "C20–O21": 1.41, "C20–C22": 1.43, "C22–C24": 1.46, "C24–C25": 1.45, "Ru1–O29": 2.08, "C24–O29": 1.4}, "bader_charge_e": -1.32, "bader_charges_e": {"Ru1": 0.98, "C2": 0.01, "C6": 0.71, "O7": -1.08, "C8": -0.06, "C10": 0.72, "C11": 0.01, "O15": -1.08, "C16": 0.03, "C20": 0.36, "O21": -1.2, "C22": -0.1, "C24": 0.37, "C25": -0.09, "O29": -1.22}, "work_function_eV": {"clean": 4.91, "with_it": 4.03}, "d_band_centre_of_the_bonded_atoms_when_clean_eV": -0.83, "largest_move_of_a_slab_atom_Å": 0.27, "wavenumbers_cm-1": "773i 28i 37 46 57 76 83 91 119 154 163 171 187 191 236 247 255 263 281 298 307 316 325 353 376 388 403 420 436 452 516 518 557 594 626 639 666 683 767 783 825 845 883 915 927 964 998 1000 1002 1003 1009 1041 1065 1087 1173 1185 1239 1252 1259 1338 1340 1347 1361 1365 1398 1404 1413 1415 1418 1427 1440 1488 1506 1745 2661 2886 2923 2933 2991 2995 2995 3025 3032 3050 3050 3072 3091", "structure_Å": "Ru1 0.00 0.00 2.22; C2 3.76 -1.39 3.75; H3 4.03 -2.23 4.40; H4 4.03 -0.43 4.22; H5 4.36 -1.46 2.82; C6 2.30 -1.39 3.39; O7 1.86 -0.27 2.93; C8 1.54 -2.55 3.57; H9 2.06 -3.43 3.96; C10 0.14 -2.67 3.42; C11 -0.54 -3.94 3.83; H12 -0.10 -4.79 3.28; H13 -1.61 -3.89 3.60; H14 -0.40 -4.13 4.91; O15 -0.64 -1.74 2.98; C16 -3.82 1.78 2.73; H17 -3.73 1.28 3.71; H18 -4.25 2.78 2.86; H19 -4.56 1.16 2.16; C20 -2.47 1.81 2.05; O21 -1.98 0.49 1.99; C22 -1.66 2.98 2.18; H23 -2.14 3.83 2.68; C24 -0.22 3.12 2.01; C25 0.49 4.30 2.50; H26 1.45 4.07 2.97; H27 1.12 5.17 1.54; H28 -0.11 5.02 3.06; O29 0.57 1.97 1.87; Al(s) 0.35 1.86 -0.04; Al(s) -2.20 0.11 0.12; Ru(s) 0.30 -0.77 0.04; Ru(s) -2.28 2.80 0.09; Ru(s) 0.27 4.50 0.23"}}, "notes": ["Whatever has over nine atoms other than H is in a wider cell than the rest. Each energy is taken against its own cell's clean slab."], "run_times": ["a search for a fragment's poses with the learned potential PET-MAD (141 atoms): 1,500 s on 16 vCPUs (Intel Xeon).", "a search for a step's saddles with the learned potential PET-MAD (141 atoms): 2,044 s on 16 vCPUs (Intel Xeon).", "rev-vdW-DF2 search for a saddle and its ends in our DFT code, with the learned potential PET-MAD choosing the steps, 2 runs (141 atoms): 2,008 to 2,204 s each on 16 vCPUs (Intel Xeon).", "rev-vdW-DF2 relaxation of a slab in our DFT code (112 atoms): 59 s on 16 vCPUs (Intel Xeon).", "rev-vdW-DF2 single point on a slab in our DFT code, with a search for lower electronic states, 3 runs (112 to 141 atoms): 43 to 1,091 s each on 16 vCPUs (AMD EPYC, Intel Xeon).", "r²SCAN+rVV10 single point on a slab in our DFT code, with a search for lower electronic states, 2 runs (112 to 141 atoms): 177 to 779 s each on 16 vCPUs (AMD EPYC, Intel Xeon).", "optB88-vdW single point on a slab in our DFT code, with a search for lower electronic states, 2 runs (112 to 141 atoms): 298 to 302 s each on 16 vCPUs (Intel Xeon).", "RPBE single point on a slab in our DFT code, with a search for lower electronic states, 2 runs (112 to 141 atoms): 69 to 75 s each on 16 vCPUs (AMD EPYC).", "searches for saddles and their ends with a learned potential, and not DFT (141 atoms): 15 s on one shared H100.", "rev-vdW-DF2 force constants of an adsorbate by finite differences in our DFT code, 5 runs (141 atoms): 1,262 to 2,151 s each on 16 vCPUs (Intel Xeon)."]}